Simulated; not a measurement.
{"formula": "BaCuP2O7", "space_group": "P-1", "property": "magnetic ordering temperature, exchange couplings and magnons", "method": {"name": "r²SCAN fit to collinear orders' energies, with a classical Monte Carlo", "program": "The DFT code and UppASD 6.0.2", "known_error": "On insulators in our tests, it came within a quarter of the measured ordering temperature for 8 of 17, and was mostly too high."}, "notes": ["The couplings are from the energies of collinear orders, with the relaxed crystal held. 18 runs were made, in cells of up to 44 atoms. The k-meshes have 16 to 36 points.", "The Curie–Weiss temperature is much rougher than an ordering temperature, and can have the wrong sign where couplings compete.", "With the same couplings, quantum spins S would have mean-field and Curie–Weiss temperatures (S + 1)/S times as large as these classical ones.", "The remaining notes are on the crystal's structure and ground state.", "r²SCAN can choose the wrong magnetic order, or give one to a crystal that really has none."], "caution": "Some of these results are doubtful; see the notes after them.", "structure": {"cell": {"a": 5.225, "b": 7.425, "c": 7.598, "alpha": 103.08, "beta": 91.38, "gamma": 95.75}, "sites": [["Ba", "2i", 0.1946, 0.2764, 0.4268], ["Cu", "2i", 0.1803, 0.1441, 0.9018], ["P", "2i", 0.2885, 0.6885, 0.9019], ["P", "2i", 0.3106, 0.7662, 0.283], ["O", "2i", 0.0871, 0.888, 0.2949], ["O", "2i", 0.0908, 0.8325, 0.9163], ["O", "2i", 0.2184, 0.5234, 0.7499], ["O", "2i", 0.2739, 0.6205, 0.0897], ["O", "2i", 0.2983, 0.6564, 0.4275], ["O", "2i", 0.4282, 0.1189, 0.7111], ["O", "2i", 0.4368, 0.2189, 0.1012]], "relaxed_in": "r²SCAN", "starting_structure": "a measured one from the Crystallography Open Database"}, "values": {"neel_temperature_K": null}, "measured": ["The measured Néel temperature is about 0.8 K, by nuclear magnetic resonance, on a polycrystal (Nath et al., arXiv:cond-mat/0408530, 2004)."], "ground_state": {"method": "r²SCAN", "program": "dft", "energy_above_hull_meV_per_atom": 0, "magnetic_order": "antiferromagnetic"}, "notes_on_the_results": {"notes": ["This fit gave KCuF₃ five times its measured temperature, so with spins on Cu none of the figures below is given as a value.", "They are fitted to E = −Σ J e·e over pairs of unit vectors, so a positive J favours parallel spins. There are 7 couplings, out to 7.0 Å, which take in those of longer bonds. Of the couplings, 1 is too small to tell from none, and taken as none. The fit misses the energies by 0.00 meV per spin, where those energies span 13 meV per spin. The spins are Cu 1.0 μB, by the orders' net moments.", "The chief couplings in meV, each with the first atom's number of such neighbours and how their spins lie: Cu–Cu +0.34 (1 at 3.34 Å, parallel), −0.01 (1 at 4.54 Å, opposed), −6.34 (2 at 5.23 Å, opposed), +0.03 (1 at 5.68 Å, opposed), +0.07 (1 at 5.83 Å, parallel), −0.06 (1 at 7.04 Å, opposed).", "All of one atom's couplings add up to: Cu +13.1 meV. In such a sum each counts as positive where it favours this order. In the model, parallel spins lie 13 meV per spin above this order, with the structure held.", "In the model this order is stable against every small turn, so no spiral, canting or other order lies lower.", "In a classical Monte Carlo (UppASD) it orders at 9.4 K, against 51 K in mean field. Its couplings of over a twentieth of the strongest join the spins only into chains. The Monte Carlo's figure then rests on what little holds the order together, and on the shape of the sample that was simulated, so it isn't given as a value. Whether and where the real crystal orders would also depend on quantum fluctuations and on the anisotropy, which is left out. The Curie–Weiss temperature is −48 K.", "Magnons, by UppASD's linear spin-wave theory without anisotropy: their band is 27 meV wide, and long waves travel at 20 km/s in the fastest direction and 1.5 in the slowest.", "The remaining notes are on the crystal's structure and ground state.", "Without a U, the gap in r²SCAN of a compound with moments on an open d shell can be several times too narrow."]}, "run_times": {"this_property": ["r²SCAN single point, 18 runs (spin-polarised): from 10 s (22 atoms, 36 k-points) to 63 s (44 atoms, 24 k-points) on 16 vCPUs, summing to 8.9 min.", "UppASD, classical Heisenberg Monte Carlo temperature scan with the model's ground state and spin waves (4 spins and 14 couplings per cell, supercells of some thousands of spins): 21 s on 16 vCPUs (AMD EPYC).", "Together these used 2.5 vCPU-hours."]}}